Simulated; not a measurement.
{"formula": "MgS", "space_group": "R3m", "property": "surface energy and band edges", "of": {"face": "(1 0 -1 4)", "terminations": ["S, with Mg at 0.68 Å beneath it as cut", "S, with Mg at 0.89 Å, Mg at 1.11 Å and Mg at 1.33 Å beneath it as cut"]}, "method": {"name": "r²SCAN on a slab", "program": "dft"}, "notes": ["The cut isn't flat, but goes round some atoms.", "The cut breaks 8.9 Mg–S (2.45 Å) bonds per nm², for the two new faces together.", "The slab's two sides differ, so its energy and stress are their means, and any pair of numbers is in the order of the terminations.", "The slab is bare and stoichiometric. A learned potential (PET-OMat) chose its cut.", "The remaining notes are on the crystal's structure and ground state.", "The gap in r²SCAN is typically 20 to 30% too narrow, by our tests."], "caution": "Some of these results are doubtful; see the notes after them.", "structure": {"cell": {"a": 4.022, "c": 48.572}, "sites": [["Mg", "3a", 0, 0, 0], ["Mg", "3a", 0, 0, 0.1332], ["Mg", "3a", 0, 0, 0.2663], ["Mg", "3a", 0, 0, 0.3999], ["Mg", "3a", 0, 0, 0.5331], ["S", "3a", 0, 0, 0.0505], ["S", "3a", 0, 0, 0.1837], ["S", "3a", 0, 0, 0.317], ["S", "3a", 0, 0, 0.4505], ["S", "3a", 0, 0, 0.5836]], "relaxed_in": "r²SCAN", "starting_structure": "a calculated one from the Alexandria database", "slab": {"atoms": 60, "thickness_A": 20.1, "surface_cell": {"a": 4.02, "b": 16.84, "gamma": 90.0}}}, "values": {"mean_surface_energy_J_per_m2": null, "ionisation_energy_eV": null, "electron_affinity_eV": null}, "ground_state": {"method": "r²SCAN", "program": "dft", "energy_above_hull_meV_per_atom": 24, "magnetic_order": "none"}, "notes_on_the_results": {"notes": ["As cut, the slab has an electric field inside, from a polar cut or from charge that passes between its sides, and it wasn't relaxed. Another termination of this face needn't have one. Such a field tilts a slab's levels, and makes its energy depend on its thickness. So its figures are unreliable, and none is given as a value.", "The remaining notes are on the crystal's structure and ground state.", "The crystal lies 24 meV per atom above another structure of this formula, a measured one (COD 9008672) in space group Fm-3m."], "on_the_method": {"known_error": "None applies, since it gives no value."}}, "run_times": {"this_property": ["The learned potential PET-OMat, first guess at the structure, which DFT may not use (10 atoms): 7 s on 4 vCPUs (AMD EPYC).", "The learned potential PET-OMat, screening and relaxations of candidate slabs, 5 runs (at most 128 atoms): from 62 s (1 face) to 5.1 min (14 faces) on 16 vCPUs (AMD EPYC), summing to 11 min.", "r²SCAN relaxation in a fixed cell, 6 runs (cell with vacuum): from 12 s (60 atoms, 3 k-points, 4 steps) to 74 s (100 atoms, 2 k-points, 5 steps) on 16 vCPUs, summing to 3.5 min.", "r²SCAN single point, 24 runs: from 8 s (60 atoms, 2 k-points, cell with vacuum) to 6.0 min (100 atoms, 28 k-points, cell with vacuum) on 16 vCPUs, summing to 33 min.", "r²SCAN single point, 6 runs: from 14 s (10 atoms, 72 k-points) to 45 s (60 atoms, 2 k-points, cell with vacuum) on 4 vCPUs (Intel Xeon), summing to 2.8 min.", "r²SCAN single point with band energies, 3 runs (6 k-points, bands at 17 k-points, cell with vacuum): from 1.8 min to 5.3 min (both of those: 100 atoms) on 16 vCPUs, summing to 11 min.", "r²SCAN single point with band energies, 2 runs (10 atoms, bands at 1 k-point): 8 s (25 k-points) and 9 s (49 k-points) on 4 vCPUs (Intel Xeon).", "HSE06 single point with band energies (10 atoms, 25 k-points, bands at 1 k-point): 9 s on 16 vCPUs (Intel Xeon).", "HSE06 single point, 3 runs (60 atoms, 2 k-points, cell with vacuum): 50 s to 1.9 min each on 16 vCPUs, summing to 4.1 min.", "Together these used 17 vCPU-hours.", "These runs were for 8 cuts of its faces together."]}}